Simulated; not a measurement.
{"formula": "ZnMnAl4Se8", "space_group": "C2", "property": "dielectric response", "method": {"name": "r²SCAN finite displacements for the vibrations and the Born charges, by forces and Berry phases, and HSE06 perturbation theory for the electronic permittivity, at 0 K, in its magnetic order and averaged over that order's domains", "program": "dft", "known_error": "In our tests of this method on magnetic insulators in which HSE06 gave a value, most of them with a U, the electronic permittivity was typically 5% from the measured one (12 crystals, whose mean errors reached 10%), and the static one typically 7% (15, many measured at room temperature, whose mean errors reached 21%)."}, "notes": ["The indices and the reflectance, at normal incidence, hold well below the gap and above the vibrations, and the polarisability is by Clausius and Mossotti's relation. A single permittivity is a mean over directions, and the single index and the reflectance follow from the mean electronic permittivity. The principal indices are listed lowest first, and the birefringence is their spread.", "Tensors have x along a and y in the plane of a and b, and a Born tensor is that of the atom at its site's listed position, with a row for each direction of the field. An element's sites are numbered in the structure's order.", "The listed frequencies are harmonic, at Γ and transverse, with each degenerate set given once. Stability away from Γ wasn't calculated.", "The static permittivity is for a cell that keeps its shape, so it leaves out any part from a piezoelectric strain.", "The remaining notes are on the crystal's structure and ground state.", "r²SCAN can choose the wrong magnetic order, or give one to a crystal that really has none."], "caution": "Some of these results are doubtful; see the notes after them.", "structure": {"cell": {"a": 7.966, "b": 10.873, "c": 7.969, "beta": 89.98}, "sites": [["Zn", "2a", 0, 0, 0], ["Mn", "2b", 0, 0.5009, 0.5], ["Al", "2a", 0, 0.5012, 0], ["Al", "2b", 0, 0.9996, 0.5], ["Al", "4c", 0.2494, 0.7504, 0.247], ["Se", "4c", 0.0031, 0.1305, 0.2554], ["Se", "4c", 0.0057, 0.6341, 0.7608], ["Se", "4c", 0.2402, 0.8665, 0.5027], ["Se", "4c", 0.2437, 0.3704, 0.0057]], "relaxed_in": "r²SCAN", "starting_structure": "a guess, made by putting other elements into another crystal's structure, and relaxing or resizing it with learned potentials"}, "values": {"static_permittivity": 7.99, "electronic_permittivity": 5.42, "ionic_permittivity": 2.57, "refractive_index": 2.33, "principal_refractive_indices": [2.326, 2.326, 2.332], "birefringence": 0.007, "reflectance_below_the_gap": 0.159, "electronic_polarisability_Å3_per_formula_unit": 49.1, "static_permittivity_tensor": [[7.92, 0, 0], [0, 8.13, 0], [0, 0, 7.92]], "electronic_permittivity_tensor": [[5.41, 0, 0], [0, 5.44, 0], [0, 0, 5.41]], "born_charges_e": [{"site": "Zn", "mean": 2.09, "tensor": [[2.25, 0, -0.27], [0, 1.79, 0], [0.25, 0, 2.24]]}, {"site": "Mn", "mean": 1.88, "tensor": [[1.99, 0, -0.23], [0, 1.63, 0], [0.26, 0, 2.0]]}, {"site": "Al1", "mean": 2.51, "tensor": [[2.63, 0, 0.45], [0, 2.31, 0], [-0.45, 0, 2.59]]}, {"site": "Al2", "mean": 2.53, "tensor": [[2.61, 0, 0.45], [0, 2.33, 0], [-0.45, 0, 2.66]]}, {"site": "Al3", "mean": 2.51, "tensor": [[2.27, 0, -0.07], [-0.03, 2.99, -0.04], [0.07, 0.02, 2.27]]}, {"site": "Se1", "mean": -1.78, "tensor": [[-1.38, 0.58, -0.13], [0.58, -1.77, 0.08], [-0.05, 0.13, -2.19]]}, {"site": "Se2", "mean": -1.72, "tensor": [[-1.33, 0.58, -0.1], [0.54, -1.73, 0.09], [-0.07, 0.08, -2.1]]}, {"site": "Se3", "mean": -1.74, "tensor": [[-2.12, 0.1, 0.07], [0.12, -1.76, -0.55], [0.12, -0.59, -1.34]]}, {"site": "Se4", "mean": -1.76, "tensor": [[-2.17, 0.11, 0.05], [0.04, -1.75, -0.58], [0.12, -0.57, -1.38]]}], "infrared_active_frequencies_cm-1": [55, 60, 67, 68, 80, 81, 82, 82, 101, 105, 112, 126, 126, 134, 136, 138, 167, 184, 184, 190, 195, 198, 209, 212, 216, 220, 231, 319, 321, 334, 334, 348, 354, 364, 367, 368, 373, 374, 391], "permittivity_that_each_adds": [0.0, 0.0, 0.0, 0.0, 0.02, 0.0, 0.1, 0.08, 0.01, 0.0, 0.0, 0.02, 0.02, 0.14, 0.0, 0.0, 0.0, 0.08, 0.0, 0.15, 0.0, 0.09, 0.08, 0.0, 0.11, 0.09, 0.08, 0.01, 0.55, 0.23, 0.25, 0.0, 0.02, 0.01, 0.2, 0.18, 0.03, 0.0, 0.0], "other_optical_frequencies_cm-1": [], "highest_polar_longitudinal_frequency_cm-1": 399}, "ground_state": {"method": "r²SCAN", "program": "dft", "energy_above_hull_meV_per_atom": 1, "magnetic_order": "antiferromagnetic"}, "notes_on_the_results": {"notes": ["Those differ slightly, which adds to the error of any difference between the runs, and can by itself fail a check.", "Perturbation theory here doesn't take r²SCAN with spin, so the electronic permittivity is HSE06's, on the same structure. The field's k-mesh was a little too coarse. So HSE06's response is corrected by half of the change that PBEsol+U shows from that mesh to a converged one, since HSE06's electronic permittivity changed by about that share in our tests. Uncorrected, the mean electronic permittivity is 5.33.", "Of the 2.57 that the ions add to the mean permittivity, 0.55 comes from the vibration at 321 cm⁻¹ (kinetic energy 74% Al and 26% Se), 0.25 from that at 334 cm⁻¹ (79% Al and 21% Se) and 0.23 from that at 334 cm⁻¹ (79% Al and 21% Se). The lowest vibration that adds 0.1 or more is at 134 cm⁻¹ (87% Se and 12% Al), and adds 0.14. The polar vibrations' mean frequency, weighted by what each adds and taken over inverse squares, is 194 cm⁻¹. That leaves out those under 82 cm⁻¹, which together add only 0.03.", "The lowest optical vibration's kinetic energy is 66% Se, 12% Zn, 11% Al and 11% Mn, and the highest one's 89% Al and 11% Se.", "For comparison, the crystal was relaxed again and calculated wholly in PBEsol, with a U of 3.9 eV on Mn. Its volume there is 2.2% smaller. Its gap on the k-mesh is then 2.24 eV. That gives a mean electronic permittivity of 6.37 and a static one of 8.94, with the lowest vibration at 50 cm⁻¹. That relaxation, and any run in PBEsol with phonons or Berry phases, count in this record's times, but not in its values.", "The remaining notes are on the crystal's structure and ground state.", "Without a U, the gap in r²SCAN of a compound with moments on an open d shell can be several times too narrow."]}, "run_times": {"this_property": ["r²SCAN finite-difference Γ-point phonons with their ground state (28 atoms, 24 k-points, spin-polarised): 54 min on 16 vCPUs (Intel Xeon).", "r²SCAN single point with Berry-phase polarisation, 85 runs (28 atoms, 45 k-points, spin-polarised): 54 s to 3.5 min each on 16 vCPUs, summing to 2.5 h.", "HSE06 single point (28 atoms, 12 k-points, spin-polarised): 3.7 min on 16 vCPUs (Intel Xeon).", "HSE06 DFPT permittivity and Born charges with their ground state (28 atoms, 12 k-points, spin-polarised): 57 min on 32 vCPUs (AMD EPYC).", "PBEsol+U single point, 3 runs (28 atoms, spin-polarised): from 24 s (16 k-points) to 95 s (60 k-points) on 16 vCPUs (Intel Xeon), summing to 3.0 min.", "PBEsol+U single point with band energies, 6 runs (28 atoms, spin-polarised): from 60 s (72 k-points, bands at 30 k-points) to 3.0 min (60 k-points, bands at 79 k-points) on 16 vCPUs, summing to 13 min.", "PBEsol+U DFPT permittivity and Born charges with their ground state (28 atoms, 12 k-points, spin-polarised): 13 min on 16 vCPUs (Intel Xeon).", "PBEsol+U DFPT permittivity and Born charges with their ground state (28 atoms, 24 k-points, further k-points of its own for the field's response, spin-polarised): 8.8 min on 16 vCPUs (Intel Xeon).", "PBEsol+U relaxation (28 atoms, 16 k-points, spin-polarised, 5 steps): 32 s on 16 vCPUs (Intel Xeon).", "PBEsol+U DFPT Γ-point phonons, permittivity and Born charges with their ground state (28 atoms, 24 k-points, further k-points of its own for the field's response, spin-polarised): 18 min on 16 vCPUs (Intel Xeon).", "Together these used 100 vCPU-hours."]}}